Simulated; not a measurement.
{"formula": "Ag3CuF8", "space_group": "R-3m", "property": "relaxed structure and formation energy", "method": {"name": "r²SCAN", "program": "dft", "known_error": "On oxides and halides in our tests, it missed measured formation enthalpies by 0.07 eV per atom and volumes by 1% on average. Its competing phases and elements may have used any of our builds. Put on one zero, their energies agreed within 0.13 meV per atom in nine of ten, but about one magnetic run in fifty ended in another state."}, "notes": ["A learned potential took the relaxation's first steps, and DFT finished it. No distortion of lower symmetry was looked for, except any that an order of spins or orbitals brings, so the crystal may be unstable against one.", "The hull is built from a list of measured and predicted phases of these elements, in the same method. Most of those were relaxed by a learned potential and then loosely by DFT, which in a few left the potential's cell as it was.", "In our tests the cohesive energies of 22 transition metals missed by 0.4 eV per atom on average, and a compound carries its elements' errors in proportion.", "A label such as F1 counts that element's sites, in the structure's order.", "The formation energy is relative to fcc Ag, fcc Cu and F₂ molecules.", "Without a U, r²SCAN can turn an insulating oxide or halide with moments into a metal.", "r²SCAN can give a metal moments that are too large, or that the real one lacks, and can choose the wrong order."], "caution": "Some of these results are doubtful; see the notes after them.", "structure": {"cell": {"a": 7.429, "c": 9.521}, "sites": [["Ag", "9d", 0.5, 0, 0.5], ["Cu", "3b", 0, 0, 0.5], ["F", "6c", 0, 0, 0.1414], ["F", "18h", 0.123, 0.877, 0.6117]], "relaxed_in": "r²SCAN", "before_relaxation": {"source": "a guess, made by putting other elements into another crystal's structure, and relaxing or resizing it with learned potentials", "space_group": "R-3m", "cell": {"a": 7.484, "c": 9.396}, "sites": [["Ag", "9d", 0.5, 0, 0.5], ["Cu", "3b", 0, 0, 0.5], ["F", "6c", 0, 0, 0.1414], ["F", "18h", 0.122, 0.878, 0.6154]]}}, "values": {"formation_energy_eV_per_atom": -1.467, "energy_above_hull_meV_per_atom": 0, "cohesive_energy_eV_per_atom": 3.1, "band_gap_eV": 0.0, "states_at_fermi_level_per_eV_per_atom": 0.08, "unenhanced_sommerfeld_coefficient_mJ_per_K2_per_mol_of_atoms": 0.19, "density_g_per_cm3": 5.9, "volume_Å3_per_atom": 12.64, "magnetic_order": "antiferromagnetic", "kind_of_order_is_decided_in_this_method": true, "net_moment_μB_per_formula_unit": 0.0, "dimensions_of_bonding": 3, "is_polar": false, "nearest_neighbours_Å": {"Cu–F": 1.91, "Ag–F": 2.16}, "neighbours": {"Ag": "8 F (2 at 2.16, 2 at 2.18 and 4 at 2.69 Å) [distorted AgF₈ cube]", "Cu": "6 F at 1.91 Å [CuF₆ octahedron]", "F1": "3 Ag at 2.16 Å", "F2": "1 Cu at 1.91 Å and 3 Ag (1 at 2.18 and 2 at 2.69 Å)"}, "shortest_distances_of_other_pairs_Å": {"Ag–Ag": 3.71, "Ag–Cu": 3.71}, "lowest_mixture_of_other_formulas": [{"formula": "AgF2", "space_group": "Pbca", "share_of_atoms": 0.75, "formation_energy_eV_per_atom": -1.328, "structure_is_from": "the Materials Project"}, {"formula": "CuF2", "space_group": "P2_1/c", "share_of_atoms": 0.25, "formation_energy_eV_per_atom": -1.833, "structure_is_from": "the Materials Project"}], "energy_above_that_mixture_meV_per_atom": -13}, "notes_on_the_results": {"notes": ["The states at the Fermi level are averaged over about 0.1 eV. Its bands overlap so little that this average may be what gives it most of them, so they and the Sommerfeld coefficient are only rough.", "Through its 8 F, Ag shares edges with 8 Ag and 2 Cu, and corners with 2 Cu. Through its 6 F, Cu shares edges with 6 Ag, and corners with 6 Ag.", "No other structure of this formula was found to lie lower.", "Any gap is under 0.05 eV, as the valence and conduction bands touch or nearly do. They are at most 0.01 eV apart."]}, "run_times": {"relaxation_and_ground_state": ["The learned potential PET-MAD, first guess at the structure, which DFT may not use (12 atoms): 12 s on 4 vCPUs (Intel Xeon).", "r²SCAN single point, 4 runs (spin-polarised): from 20 s (12 atoms, 54 k-points) to 40 s (12 atoms, 112 k-points, light settings) on 4 vCPUs (AMD EPYC), summing to 2.1 min.", "r²SCAN single point, 2 runs (24 atoms, 4×4×4 k-mesh, spin-polarised, light settings): 18 to 22 s each on 16 vCPUs (AMD EPYC).", "r²SCAN relaxation (12 atoms, 128 k-points, spin-polarised, 5 steps): 11 s on 16 vCPUs (AMD EPYC).", "r²SCAN single point, 6 runs: from 7 s (12 atoms, 112 k-points, light settings) to 14 s (12 atoms, 128 k-points, spin-polarised, light settings) on 4 vCPUs (AMD EPYC), summing to 68 s.", "r²SCAN single point, 3 runs (spin-polarised): from 16 s (12 atoms, 9×9×9 k-mesh) to 21 s (24 atoms, 7×7×7 k-mesh) on 16 vCPUs (AMD EPYC), summing to 53 s.", "r²SCAN single point with band energies, 3 runs (24 atoms, 7×7×7 k-mesh, spin-polarised): from 17 s (bands at 9 k-points) to 37 s (bands at 102 k-points) on 16 vCPUs (AMD EPYC), summing to 82 s.", "Together these used 63 vCPU-minutes."]}}